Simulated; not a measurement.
{"conductor": "MoP (WC type)", "boundary": "Σ19 (32-50) twin boundary", "disorientation_deg": 46.8, "series": ["The resistance of grain boundaries in MoP (WC type): twins by 180° on planes through [0001]", "The resistance of grain boundaries in MoP (WC type): twins by 180° about the boundary's normal", "The resistance of the Σ19 (32-50) twin boundary in WC type conductors"], "method": "Landauer transmission at zero bias between two semi-infinite perfect crystals, from plane-wave PAW DFT in our DFT code, in r²SCAN, PBEsol and LAK (the meta-GGA of Lebeda, Aschebrock and Kümmel), all on one structure. The junction's potential comes from a slab of 150 atoms, with about 15 Å or more of each crystal, k-points that span 57 Å or more, Fermi–Dirac occupations at 300 K and no search for lower electronic states. Each crystal's potential comes from a bulk run of its own. The plane waves fade out smoothly around 450 eV in r²SCAN, 300 eV in PBEsol and 570 eV in LAK. The conductance per area, G, is averaged over the electrons' energies at 300 K, with the atoms at rest, and is summed over 310 inequivalent k-points in r²SCAN, which the program refined. With G₁ and G₂ the perfect crystals' ballistic conductances, the specific resistance is 1/G − (1/G₁ + 1/G₂)/2, a formula that takes the arriving electrons' directions to be randomised. 1 fΩ m² is 10⁻¹⁵ Ω m². In r²SCAN, PBEsol and LAK we left out the program's second self-consistent run, at 300 K and on refined k-points.", "structure_found_by": "The clean boundary is flat, ordered and at 0 K. 4,503 trials on interatomic potentials, ranked by the learned potential PET-MAD, proposed its forms, at the crystal's own composition. r²SCAN relaxed the best in a periodic bicrystal, whose boundaries are about 12 Å apart, and this is the lowest that ended soundly, or the simplest that ties with it. It was then set between two perfect crystals at r²SCAN's lattice, which were held at the offset of that bicrystal's grains, and r²SCAN relaxed the 18 Å between them again, in a slab with about 7 Å or more of each.", "tests": "On 15 ordered grain boundaries in 11 conductors, 25 Å of each crystal in the slab changed the resistance by at most 0.5%. Relaxing a region about 10 Å thicker around each of those boundaries changed its resistance by at most 2%. As a second code, SIESTA with TBtrans repeated 200 of our smaller ordered boundaries in PBEsol, on the same structures and by the same formula. Of those, 95 had a guest, and 183 were drawn at random. It gave no result on 2 more. Our DFT code's whole resistance differed from SIESTA's by a median 1.3%, and by at most 20%.", "lab_check": "We found no usable measurement of the resistance of a boundary or fault in such a compound. On elemental metals' clean boundaries this method missed its lab check, as in earlier studies, since real polycrystals resisted up to several times as much.", "results": {"r²SCAN": {"specific_resistance_fOhm_m2": 2.68, "conductance_per_fOhm_m2": 0.2305, "perfect_crystal's_ballistic_conductance_per_fOhm_m2": 0.602, "percent_of_channels_reflected": 61.7, "program's_estimate_of_the_k_sum's_error_in_the_conductance_percent": 0.8}, "PBEsol": {"specific_resistance_fOhm_m2": 2.48, "conductance_per_fOhm_m2": 0.2444, "perfect_crystal's_ballistic_conductance_per_fOhm_m2": 0.621, "percent_of_channels_reflected": 60.6, "program's_estimate_of_the_k_sum's_error_in_the_conductance_percent": 0.7}, "LAK": {"specific_resistance_fOhm_m2": 2.88, "conductance_per_fOhm_m2": 0.218, "perfect_crystal's_ballistic_conductance_per_fOhm_m2": 0.584, "percent_of_channels_reflected": 62.7, "program's_estimate_of_the_k_sum's_error_in_the_conductance_percent": 0.8}}, "range_across_methods_as_percent_of_their_mean": 14.8, "resistivity_that_one_such_boundary_across_a_line_every_10_nm_would_add_uOhm_cm": {"r²SCAN": 26.8, "PBEsol": 24.8, "LAK": 28.8}, "copper_calculated_likewise": {"boundary": "Σ5 (210)[001] symmetric tilt boundary", "specific_resistance_fOhm_m2": {"r²SCAN": 0.142, "PBEsol": 0.14, "LAK": 0.146}, "this_boundary's_over_that": {"r²SCAN": 19, "PBEsol": 18, "LAK": 20}}, "the_boundary": {"about": "In r²SCAN, for the clean boundary in the periodic bicrystal. A bond joins unlike atoms within 3.07 Å. An atom is disturbed if its neighbours lie, as a root mean square, over a tenth of the shortest bond from their places in either grain.", "lattice_constants_A": [3.235, 3.235, 3.181], "energy_J_m2": 1.256, "excess_volume_A3_per_A2": 0.05, "repeat's_area_A2": 44.9, "the_boundary's_plane_is": "no mirror or glide plane", "disturbed_atoms_per_nm2": 44.6, "net_bonds_missing_per_nm2": 6.7, "shortest_distances_A": {"bicrystal": {"Mo–Mo": 2.89, "Mo–P": 2.32, "P–P": 2.66}, "bulk": {"Mo–Mo": 3.18, "Mo–P": 2.45, "P–P": 3.18}}}, "its_electrons": {"method": "r²SCAN", "percent_reflected_at_0.15_eV_below_the_Fermi_level_at_it_and_0.15_eV_above": [63, 61, 63], "least_and_most_Bader_charge_e": {"between_the_crystals": {"Mo": [0.59, 0.89], "P": [-0.92, -0.57]}, "in_the_lower_crystal": {"P": -0.81, "Mo": 0.81}}}, "structure": {"repeat_in_the_plane_A": [[3.1813, 0.0, 0.0], [0.0, 14.1021, 0.0]], "lower_crystal": {"fills_the_heights_below_A": 3.223, "vectors_A": [[3.1813, 0.0, 0.0], [0.0, 14.1021, 0.0], [0.0, 5.5666, 0.6428]], "atoms_A": [["Mo", -0.795, 12.632, 4.722], ["P", 0.795, 11.519, 6.222]]}, "atoms_between_A": [["Mo", 2.386, 1.495, 3.438], ["P", 0.795, 3.355, 3.64], ["Mo", 2.386, 7.06, 4.09], ["P", 0.795, 8.914, 4.284], ["Mo", 2.386, 12.616, 4.727], ["P", 0.795, 0.368, 4.926], ["Mo", 2.386, 4.099, 5.347], ["P", 0.795, 5.96, 5.609], ["Mo", 2.386, 9.668, 5.99], ["P", 0.795, 11.51, 6.242], ["Mo", 2.386, 1.112, 6.638], ["P", 0.795, 2.97, 6.814], ["Mo", 2.386, 6.708, 7.335], ["P", 0.795, 8.57, 7.5], ["Mo", 2.386, 12.237, 7.978], ["P", 0.795, -0.019, 8.127], ["Mo", 2.386, 3.758, 8.477], ["P", 0.795, 5.593, 8.865], ["Mo", 2.386, 9.297, 9.219], ["P", 0.795, 11.169, 9.527], ["Mo", 2.386, 0.758, 9.823], ["P", 0.795, 2.645, 9.934], ["Mo", 2.386, 6.269, 10.59], ["P", 0.795, 8.082, 10.653], ["Mo", 2.386, 11.998, 11.276], ["P", 0.795, 13.918, 11.507], ["Mo", 0.795, 3.991, 11.93], ["P", 2.386, 2.053, 11.989], ["Mo", 2.386, 8.914, 12.229], ["P", 0.795, 10.78, 12.657], ["Mo", 0.795, 6.726, 13.239], ["P", 2.386, 4.909, 13.4], ["Mo", 0.795, 1.112, 13.68], ["P", 2.386, 13.22, 13.7], ["Mo", 0.795, 9.576, 14.638], ["P", 2.386, 7.785, 14.713], ["Mo", 0.795, 4.087, 15.074], ["P", 2.386, 2.206, 15.221], ["Mo", 0.795, 12.639, 15.575], ["P", 2.386, 10.828, 15.951], ["Mo", 0.795, 6.997, 16.404], ["P", 2.386, 5.153, 16.598], ["Mo", 0.795, 1.475, 16.944], ["P", 2.386, 13.725, 17.12], ["Mo", 0.795, 10.031, 17.647], ["P", 2.386, 8.161, 17.867], ["Mo", 0.795, 4.421, 18.301], ["P", 2.386, 2.563, 18.479], ["Mo", 0.795, 12.988, 18.878], ["P", 2.386, 11.142, 19.14], ["Mo", 0.795, 7.414, 19.579], ["P", 2.386, 5.555, 19.784], ["Mo", 0.795, 1.838, 20.197], ["P", 2.386, -0.02, 20.401], ["Mo", 0.795, 10.383, 20.85], ["P", 2.386, 8.53, 21.068]], "upper_crystal": {"fills_the_heights_above_A": 21.272, "vectors_A": [[-3.1813, 0.0, 0.0], [0.0, -14.1021, 0.0], [0.0, -5.5666, 0.6428]], "atoms_A": [["Mo", 3.977, 1.47, 16.987], ["P", 2.386, 2.583, 18.487]]}}, "run_times": ["r²SCAN relaxation between two leads, in our DFT code (100 atoms): 17 s on one H100.", "r²SCAN transmission in our DFT code (150 atoms): 119 s on one H100.", "PBEsol transmission in our DFT code (150 atoms): 83 s on one H100.", "LAK transmission in our DFT code (150 atoms): 139 s on one H100."]}